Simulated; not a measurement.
{"step": "CHCO* → CH* + CO*", "face": "Mo(321)", "about": "Part of a network of reactions for the thermal atomic layer deposition of Mo on itself. The slab was cut from the crystal at rev-vdW-DF2's lattice (a = 3.149 Å), and is 8.2 Å thick, with its lowest 45% of atoms held. It has narrow (110) terraces, between close-packed steps. In rev-vdW-DF2's tests of this slab with Cl, CO and an adatom, a finer k-mesh than the energies' moved an energy of adsorption by up to 0.02 eV (0.9%), a wider cell (where the site was the same) by 0.010 eV (0.5%), and more held layers by 0.007 eV (0.4%), where the percentages are of those energies' mean size.", "method": "Plane-wave PAW DFT in our DFT code. rev-vdW-DF2 made the structures and vibrations, from starts that learned potentials proposed, and r²SCAN+rVV10, optB88-vdW and RPBE are single points on those structures. optB88-vdW is close kin to rev-vdW-DF2, so their agreement shows little, and RPBE has no dispersion, so it binds large fragments too weakly. A star marks what is adsorbed. Each fragment is alone in its cell on a clean face, where a film that grows is crowded and rough. Energies are electronic, with no zero-point energy unless they say so. The slab is Mo66, with its lowest 30 atoms held, in a cell of 1.11 nm² by 22.5 Å, with a dipole correction. Its k-mesh is 2×2 shifted for structures and 3×3 for energies, which are extrapolated from a Gaussian smearing of 0.2 eV. Each energy had a search for lower electronic states. rev-vdW-DF2's also tested for a magnet, and the other methods have spin only where it found one. Wavenumbers are with the slab held still, so by the reduced mass the stretch of a bond to one of its atoms is too low, by up to about half where that atom is much the lighter. Reactants and products are each at their lowest found, and apart, from runs that aren't among those timed here. Atoms count as bonded within 1.22 times the sum of their covalent radii plus 0.1 Å, and hollows of different stacking aren't told apart.", "search": "The learned potential PET-MAD began 18 scans and 40 guesses with the bonds half made, and refined the lowest, which it also tried at 24 other places. Another learned potential climbed from 32 copies of the lowest tops. DFT tried 4 of the lowest paths, and a lower one may exist. Moves between sites and conformers are taken to be faster than the step. One calculator jumped between all these structures, which is the likely cause of any warning on its trajectory's energy.", "known_errors": ["Against 15 barriers of small molecules on Ru, Rh, Ir and NiAl, derived from measurements (three are those of functionals that match molecular beams, one of them RPBE), the mean absolute error was 0.41 eV (46% of the mean size) in rev-vdW-DF2, 0.50 (55%) in r²SCAN+rVV10, 0.35 (39%) in optB88-vdW and 0.16 (18%) in RPBE. On average rev-vdW-DF2 put the 7 from the gas 0.56 eV (77%) too low, the 5 splittings on the surface 0.29 eV (31%) too low and the 3 recombinations 0.28 eV (22%) too high. In rev-vdW-DF2, 29 differences between them of over 0.2 eV (0.87 on average) were 58% off, and 86% had the right sign. So rev-vdW-DF2 missed our pass mark (0.2 eV and 25%, with differences under 50% off and 85% right in sign). RPBE met it. Trends between faces are barely tested. No measured case had a halogen, a precursor or a large ligand, or was on Mo or a silicide.", "A random 162 steps were searched again on PET-MAD alone, about three times as hard and from another seed. In rev-vdW-DF2 its top was over 0.1 eV lower (about 14% of a typical barrier) in 24, and that much higher in 11. Only 10 of the lower ones were converged saddles that lead to the products, and those were at most 0.5 eV lower.", "As a test of the program alone, VASP made r²SCAN+rVV10 single points on the same structures for 1099 steps of smaller fragments without spin. Its barriers differed from our DFT code's by a mean 0.004 eV (0.6% of their mean size), and by at most 0.03."], "outcome": "The top is a saddle that was converged on DFT's forces, with a negative curvature along its mode. DFT relaxations from its two sides gave the structures before and after it. Those could stop at 0.05 eV/Å, so either may be a shelf and no true minimum.", "top_above_the_reactants_eV": {"rev-vdW-DF2": 0.85, "r²SCAN+rVV10": 0.92, "optB88-vdW": 0.77, "RPBE": 0.8, "range": "0.15 eV, 18% of their mean size (0.15 eV without RPBE)"}, "reaction_energy_eV": {"rev-vdW-DF2": -0.01, "r²SCAN+rVV10": -0.03, "optB88-vdW": -0.02, "RPBE": -0.04, "range": "0.03 eV, of values near zero (0.02 eV without RPBE)", "signs": "too near zero to tell"}, "rates": {"about": "By transition-state theory, at kT/h over the highest in free energy of the top and the two sides, with no tunnelling, diffusion or count of equivalent paths. Where two fragments meet, a constant is per site, and is to be multiplied by both coverages. The adsorbate's atoms vibrate harmonically on a rigid slab, with imaginary modes and those under 50 cm⁻¹ raised to that, which understates the entropy of what is loosely bound.", "°C": [200, 300, 400], "forward": {"rev-vdW-DF2_zero_point_change_to_the_top_eV": -0.07, "rev-vdW-DF2_prefactor_over_the_top_at_300_°C_per_s": "1.3e+13", "log10_rate_constant_per_s": {"rev-vdW-DF2": [4.7, 6.3, 7.3], "r²SCAN+rVV10": [4.0, 5.7, 6.8], "optB88-vdW": [5.6, 7.0, 8.0], "RPBE": [5.2, 6.7, 7.7], "range": [1.6, 1.3, 1.2], "range_without_RPBE": [1.6, 1.3, 1.2]}}, "backward": {"rev-vdW-DF2_zero_point_change_to_the_top_eV": 0.03, "rev-vdW-DF2_prefactor_over_the_top_at_300_°C_per_s": "1.7e+12", "log10_rate_constant_per_s": {"rev-vdW-DF2": [2.8, 4.4, 5.6], "r²SCAN+rVV10": [1.8, 3.6, 4.9], "optB88-vdW": [3.5, 5.0, 6.1], "RPBE": [2.9, 4.5, 5.6], "range": [1.7, 1.4, 1.2], "range_without_RPBE": [1.7, 1.4, 1.2]}}}, "in_rev-vdW-DF2": {"apart": {"CHCO*": "C to 3 Mo; C to 4 Mo; O to 1 Mo", "CH*": "C to 4 Mo", "CO*": "C to 4 Mo; O to 1 Mo"}, "along_the_path": {"before": {"eV_against_the_top_on_the_structures_mesh": -0.88, "parting_C1–C3_Å": 1.44, "bonded": "C to 3 Mo; C to 4 Mo; O to 1 Mo"}, "top": {"eV_against_the_top_on_the_structures_mesh": 0.0, "parting_C1–C3_Å": 2.42, "bonded": "C to 3 Mo (×2); O to 1 Mo"}, "after": {"eV_against_the_top_on_the_structures_mesh": -0.85, "parting_C1–C3_Å": 3.09, "bonded": "C to 4 Mo (×2); O to 1 Mo"}}, "at_the_top": {"bonds_to_the_slab_Å": {"C1–Mo(s)": [2.04, 2.16, 2.18], "C3–Mo(s)": [2.05, 2.21, 2.6], "O4–Mo(s)": [2.24]}, "own_bonds_Å": {"C1–H2": 1.1, "C3–O4": 1.26}, "bader_charge_e": -1.74, "bader_charges_e": {"C1": -0.89, "H2": 0.05, "C3": 0.26, "O4": -1.15}, "work_function_eV": {"clean": 4.45, "with_it": 4.53}, "d_band_centre_of_the_bonded_atoms_when_clean_eV": -0.21, "largest_move_of_a_slab_atom_Å": 0.29, "wavenumbers_cm-1": "50 209 272 313 347 398 415 571 668 754 1338 2973", "structure_Å": "C1 0.00 0.00 0.38; H2 -0.26 -0.28 1.41; C3 1.33 -2.02 0.50; O4 0.80 -2.68 1.43; Mo(s) -0.90 -0.76 -1.43; Mo(s) 0.08 1.74 -0.67; Mo(s) 1.97 -0.35 -0.50; Mo(s) 1.12 -2.70 -1.59; Mo(s) -0.84 -3.40 0.08"}}, "doubts": ["Some of these results are doubtful; see the notes after them."], "notes_on_the_results": {"doubts": ["On a rigid slab the saddle has no imaginary mode, so its lowest one is left out of the rates."]}, "run_times": ["a search for a fragment's poses with the learned potential PET-MAD (70 atoms): 299 s on 16 vCPUs (AMD EPYC).", "a search for a step's saddles with the learned potential PET-MAD (70 atoms): 530 s on 16 vCPUs (AMD EPYC).", "rev-vdW-DF2 search for a saddle and its ends in our DFT code, with the learned potential PET-MAD choosing the steps, 2 runs (70 atoms): 375 to 752 s each on 16 vCPUs (AMD EPYC).", "rev-vdW-DF2 relaxation of a slab in our DFT code (66 atoms): 29 s on 16 vCPUs (AMD EPYC).", "rev-vdW-DF2 single point on a slab in our DFT code, with a search for lower electronic states, 3 runs (66 to 70 atoms): 15 to 1,227 s each on 16 vCPUs (AMD EPYC, Intel Xeon).", "r²SCAN+rVV10 single point on a slab in our DFT code, with a search for lower electronic states, 2 runs (66 to 70 atoms): 109 to 214 s each on 16 vCPUs (AMD EPYC, Intel Xeon).", "optB88-vdW single point on a slab in our DFT code, with a search for lower electronic states, 2 runs (66 to 70 atoms): 31 to 225 s each on 16 vCPUs (AMD EPYC, Intel Xeon).", "RPBE single point on a slab in our DFT code, with a search for lower electronic states, 2 runs (66 to 70 atoms): 29 to 256 s each on 16 vCPUs (AMD EPYC, Intel Xeon).", "searches for saddles and their ends with a learned potential, and not DFT (70 atoms): 24 s on one shared H100.", "rev-vdW-DF2 force constants of an adsorbate by finite differences in our DFT code (70 atoms): 374 s on 16 vCPUs (AMD EPYC)."]}